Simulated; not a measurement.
{"series": "Ions by the loss of PH3 from Al(PH3)X3, in the gas", "what_changes": "the ligand X", "about": "These values are gathered from the members' own records, and the series may have further members that aren't given here. A pair of members is compared in the methods that have both. The methods disagree on it if two put it in opposite orders, each by more than any stated margin, and it's otherwise too close to tell if one is within that margin. Signs are counted likewise. A percentage is null where the mean size is within the margin. Agreement between methods doesn't show that they're right.", "quantities": [{"quantity": "the threshold at 0 K of dissociative ionisation, in eV", "methods_and_checks": ["A threshold is the least energy that an electron has to bring for the parts at rest, with no barrier or resonance calculated, and a negative one means that the step gives out energy. Single points in PySCF, in a triple-zeta basis with diffuse functions (quadruple zeta for CCSD(T)), on ωB97X-D3(BJ) structures, with a shared spin–orbit shift and, unless the value is vertical, zero-point energy. A member may never have been made. Each ion has the lowest form that any start reached. Other isomers weren't searched for, and may lie lower. The check that follows covers only the members that are marked as within it. On 16 measured thresholds of dissociative ionisation (of halomethanes, three hydrides and three carbonyls), ωB97M-V is off by a mean of 0.25 eV (2.1%), which passes the limit of 3% that was set beforehand, as do its trends."], "members": [{"member": "e⁻ + AlH3(PH3) → AlH3⁺ + PH3 + 2 e⁻ (X = H)", "ωB97M-V": 10.9, "PBE0-D3(BJ)": 10.89, "r²SCAN-D4": 10.82, "B2GP-PLYP-D3(BJ)": 10.91, "CCSD(T)": 11.01}, {"member": "e⁻ + AlMe3(PH3) → AlMe3⁺ + PH3 + 2 e⁻ (X = Me)", "ωB97M-V": 9.26, "PBE0-D3(BJ)": 9.22, "r²SCAN-D4": 9.11, "B2GP-PLYP-D3(BJ)": 9.29, "CCSD(T)": 9.38}, {"member": "e⁻ + AlCl3(PH3) → AlCl3⁺ + PH3 + 2 e⁻ (X = Cl)", "ωB97M-V": 12.12, "PBE0-D3(BJ)": 12.06, "r²SCAN-D4": 11.94, "B2GP-PLYP-D3(BJ)": 12.23, "CCSD(T)": 12.3}], "agreement": {"margin": 0.05, "all methods": {"on_each_member's_sign": {"agree": 3, "disagree": 0}, "on_each_pair's_order": {"agree": 3, "disagree": 0}}, "PBE0-D3(BJ) against ωB97M-V": {"on_each_member's_sign": {"agree": 3, "disagree": 0}, "on_each_pair's_order": {"agree": 3, "disagree": 0}, "mean_difference": -0.0367, "mean_absolute_difference_as_percent_of_the_mean_size": 0.3, "mean_absolute_difference_in_changes_between_members_as_percent_of_their_mean_size": 1.7}, "r²SCAN-D4 against ωB97M-V": {"on_each_member's_sign": {"agree": 3, "disagree": 0}, "on_each_pair's_order": {"agree": 3, "disagree": 0}, "mean_difference": -0.137, "mean_absolute_difference_as_percent_of_the_mean_size": 1.3, "mean_absolute_difference_in_changes_between_members_as_percent_of_their_mean_size": 3.5}, "B2GP-PLYP-D3(BJ) against ωB97M-V": {"on_each_member's_sign": {"agree": 3, "disagree": 0}, "on_each_pair's_order": {"agree": 3, "disagree": 0}, "mean_difference": 0.05, "mean_absolute_difference_as_percent_of_the_mean_size": 0.5, "mean_absolute_difference_in_changes_between_members_as_percent_of_their_mean_size": 3.5}, "CCSD(T) against ωB97M-V": {"on_each_member's_sign": {"agree": 3, "disagree": 0}, "on_each_pair's_order": {"agree": 3, "disagree": 0}, "mean_difference": 0.137, "mean_absolute_difference_as_percent_of_the_mean_size": 1.3, "mean_absolute_difference_in_changes_between_members_as_percent_of_their_mean_size": 2.4}}}, {"quantity": "the threshold at 0 K of dissociative attachment, with the electron on what remains, in eV", "methods_and_checks": ["A threshold is the least energy that an electron has to bring for the parts at rest, with no barrier or resonance calculated, and a negative one means that the step gives out energy. Single points in PySCF, in a triple-zeta basis with diffuse functions (quadruple zeta for CCSD(T)), on ωB97X-D3(BJ) structures, with a shared spin–orbit shift and, unless the value is vertical, zero-point energy. A member may never have been made. Each ion has the lowest form that any start reached. Other isomers weren't searched for, and may lie lower. Thresholds of attachment aren't checked against measurements."], "members": [{"member": "e⁻ + AlH3(PH3) → AlH3⁻ + PH3 (X = H)", "ωB97M-V": 0.27, "PBE0-D3(BJ)": 0.17, "r²SCAN-D4": 0.09, "B2GP-PLYP-D3(BJ)": 0.31, "CCSD(T)": 0.18}, {"member": "e⁻ + AlMe3(PH3) → AlMe3⁻ + PH3 (X = Me)", "ωB97M-V": 0.56, "PBE0-D3(BJ)": 0.47, "r²SCAN-D4": 0.39, "B2GP-PLYP-D3(BJ)": 0.56, "CCSD(T)": 0.44}, {"member": "e⁻ + AlCl3(PH3) → AlCl3⁻ + PH3 (X = Cl)", "ωB97M-V": -0.51, "PBE0-D3(BJ)": -0.58, "r²SCAN-D4": -0.66, "B2GP-PLYP-D3(BJ)": -0.47, "CCSD(T)": -0.56}], "agreement": {"margin": 0.05, "all methods": {"on_each_member's_sign": {"agree": 3, "disagree": 0}, "on_each_pair's_order": {"agree": 3, "disagree": 0}}, "PBE0-D3(BJ) against ωB97M-V": {"on_each_member's_sign": {"agree": 3, "disagree": 0}, "on_each_pair's_order": {"agree": 3, "disagree": 0}, "mean_difference": -0.0867, "mean_absolute_difference_as_percent_of_the_mean_size": 19.4, "mean_absolute_difference_in_changes_between_members_as_percent_of_their_mean_size": 2.8}, "r²SCAN-D4 against ωB97M-V": {"on_each_member's_sign": {"agree": 3, "disagree": 0}, "on_each_pair's_order": {"agree": 3, "disagree": 0}, "mean_difference": -0.167, "mean_absolute_difference_as_percent_of_the_mean_size": 37.3, "mean_absolute_difference_in_changes_between_members_as_percent_of_their_mean_size": 2.8}, "B2GP-PLYP-D3(BJ) against ωB97M-V": {"on_each_member's_sign": {"agree": 3, "disagree": 0}, "on_each_pair's_order": {"agree": 3, "disagree": 0}, "mean_difference": 0.0267, "mean_absolute_difference_as_percent_of_the_mean_size": 6.0, "mean_absolute_difference_in_changes_between_members_as_percent_of_their_mean_size": 3.7}, "CCSD(T) against ωB97M-V": {"on_each_member's_sign": {"agree": 3, "disagree": 0}, "on_each_pair's_order": {"agree": 3, "disagree": 0}, "mean_difference": -0.0867, "mean_absolute_difference_as_percent_of_the_mean_size": 19.4, "mean_absolute_difference_in_changes_between_members_as_percent_of_their_mean_size": 6.5}}}]}